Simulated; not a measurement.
{"formula": "Rb2Mg3HgF12", "space_group": "R-3m", "property": "magnetic ground state among collinear orders", "method": {"name": "r²SCAN", "program": "dft", "known_error": "On insulators without a U in our tests, it told rightly whether a magnet has a net moment or is an antiferromagnet in 124 of 135, missed measured ordered moments by 0.4 μB on average, and gave an order to 9 of 22 that really have none. Its competing phases and elements may have used any of our builds. Put on one zero, their energies agreed within 0.13 meV per atom in nine of ten, but about one magnetic run in fifty ended in another state."}, "notes": ["The moments are spins alone, and a site's is that within a sphere whose radius is about 0.4 of its atom's shortest bond.", "A label such as F2 counts that element's sites, in the structure's order.", "The values with spin–orbit coupling rest on a further run, with no atom moved and the spins started along c. All the others leave it out."], "caution": "Some of these results are doubtful; see the notes after them.", "structure": {"cell": {"a": 7.281, "c": 18.378}, "sites": [["Rb", "6c", 0, 0, 0.4007], ["Mg", "9d", 0.5, 0, 0.5], ["Hg", "3a", 0, 0, 0], ["F", "18h", 0.1293, 0.8707, 0.1806], ["F", "18h", 0.1445, 0.8555, 0.9443]], "relaxed_in": "r²SCAN", "starting_structure": "a calculated one from the Alexandria database"}, "values": {"magnetic_order": "ferromagnetic", "kind_of_order_is_decided_in_this_method": true, "net_moment_μB_per_formula_unit": 2.0, "magnetisation_T": 0.083, "site_moments_μB": {"Hg": 0.54, "F2": 0.22}, "with_spin_orbit": {"sizes_of_spin_moments_μB": {"Hg": 0.55, "F": {"from": 0.03, "to": 0.22}}, "net_spin_moment_μB_per_formula_unit": 1.97}, "without_it_on_the_same_k_points": {"sizes_of_spin_moments_μB": {"Hg": 0.54, "F": {"from": 0.03, "to": 0.22}}, "net_spin_moment_μB_per_formula_unit": 2.0}, "list_of_orders": [{"order": "parallel spins", "energy_meV_per_magnetic_atom": 0}, {"order": "spins opposed in none of the Hg–Hg pairs at 7.28 Å and all at 7.43 Å", "energy_meV_per_magnetic_atom": 1.1}, {"order": "spins opposed in 2/3 of the Hg–Hg pairs at 7.28 Å and 1/3 at 7.43 Å", "energy_meV_per_magnetic_atom": 1.8}, {"order": "spins opposed in 2/3 of the Hg–Hg pairs at 7.28 Å and 2/3 at 7.43 Å", "energy_meV_per_magnetic_atom": 2.0}]}, "ground_state": {"method": "r²SCAN", "program": "dft", "energy_above_hull_meV_per_atom": 62}, "notes_on_the_results": {"notes": ["By their coarse meshes of k-points, the list's energies can be several meV off.", "The spins lie 7.3 Å or more apart and hardly couple, so they would be paramagnetic at all but the lowest temperatures.", "This is the lowest state found from five collinear starts. The list's distances and energies, per Hg, are from rougher runs with fewer k-points, on the structure relaxed from parallel spins. With the full k-points, and relaxed only where that promised a gain, the best other state lies 1.1 meV per Hg higher. The list leaves out the state without moments, which lies at +539.", "At its size, the gap in r²SCAN is typically 20 to 40% too narrow, by our tests, and can be under half the real one."]}}